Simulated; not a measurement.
{"series": "on several surfaces: first AlH₃(NMe₃) binds at X–H and loses H as H₂; and in this step H₂O replaces the grafted group's H with OH, releasing H₂", "what_changes": "the surface", "about": "These values are gathered from the members' own records, and the series may have further members that aren't given here. A pair of members is compared in the methods that have both. The methods disagree on it if two put it in opposite orders, each by more than any stated margin, and it's otherwise too close to tell if one is within that margin. Signs are counted likewise. A percentage is null where the mean size is within the margin. Agreement between methods doesn't show that they're right.", "quantities": [{"quantity": "the barrier from the lowest earlier minimum on the surface to the saddle, in eV", "methods_and_checks": ["Plane-wave PAW DFT on slabs in VASP 6.6.1, with no zero-point terms. A learned potential proposed the structures, r²SCAN+rVV10 converged them, and any other method is a single point on those. This sort of step missed our check against measurements. Against 4 measured apparent activation energies, of silanes with silica's OH and of water with Al–CH₃, with zero-point terms added, r²SCAN+rVV10 was off by 0.27 eV on average (31% of their mean size), and too low in 2. On the same structures the error was 0.26 eV (30%) in HSE06-D3(BJ), 0.28 eV (33%) in rev-vdW-DF2, 0.48 eV (56%) in RPBE. Of 5 differences over 0.3 eV between those cases, r²SCAN+rVV10 had the right sign in 3, and was off by 0.45 eV (55%) on average. One reference was measured in supercritical CO₂, and one is our slope through two measured rates. No barrier of a metal precursor, or on a nitride, was checked. As a rough test of energies, one molecule's ligand exchanges in r²SCAN+rVV10 released this share of a whole cycle's measured heat, which includes the film's condensation: 72% for Al₂O₃. These checks, and any counts of repeated searches, are from calculations in our DFT code, another code. On our DFT code's structures for 81 cases, VASP's barriers and energies differed from that code's by a mean 0.016 eV in r²SCAN+rVV10 (1.4% of their mean size), by 0.009 eV or less in HSE06-D3(BJ) and RPBE (under 1%), and by 0.031 eV in rev-vdW-DF2 (3%). In the 38 quickest of 64 cases that were repeated whole, r²SCAN+rVV10's values differed by a median 0.013 eV (1%). But three of those searches ended with another path or site, and had values up to fourfold, or 1.5 eV, apart. RPBE has no dispersion term, so can put a state that dispersion binds, as it does a large adsorbed molecule, far too high. The methods' agreement is therefore also counted without it."], "members": [{"member": "hydroxylated α-Al₂O₃(0001), with 15.3 bridging OH per nm²", "r²SCAN+rVV10": 0.43, "HSE06-D3(BJ)": 0.56, "rev-vdW-DF2": 0.42, "RPBE": 0.66}, {"member": "α-cristobalite SiO₂(101) with 4.9 single silanols per nm²", "note": "Its own record lists a doubt.", "r²SCAN+rVV10": 0.45, "HSE06-D3(BJ)": 0.63, "rev-vdW-DF2": 0.53, "RPBE": 0.72}], "agreement": {"margin": 0.03, "all methods but RPBE": {"on_each_member's_sign": {"agree": 2, "disagree": 0}, "on_each_pair's_order": {"agree": 0, "disagree": 0, "too_close_to_tell": 1}}, "all methods": {"on_each_member's_sign": {"agree": 2, "disagree": 0}, "on_each_pair's_order": {"agree": 0, "disagree": 0, "too_close_to_tell": 1}}, "HSE06-D3(BJ) against r²SCAN+rVV10": {"on_each_member's_sign": {"agree": 2, "disagree": 0}, "on_each_pair's_order": {"agree": 0, "disagree": 0, "too_close_to_tell": 1}, "mean_difference": 0.155, "mean_absolute_difference_as_percent_of_the_mean_size": 35.2, "mean_absolute_difference_in_changes_between_members_as_percent_of_their_mean_size": null}, "rev-vdW-DF2 against r²SCAN+rVV10": {"on_each_member's_sign": {"agree": 2, "disagree": 0}, "on_each_pair's_order": {"agree": 0, "disagree": 0, "too_close_to_tell": 1}, "mean_difference": 0.035, "mean_absolute_difference_as_percent_of_the_mean_size": 10.2, "mean_absolute_difference_in_changes_between_members_as_percent_of_their_mean_size": null}, "RPBE against r²SCAN+rVV10": {"on_each_member's_sign": {"agree": 2, "disagree": 0}, "on_each_pair's_order": {"agree": 0, "disagree": 0, "too_close_to_tell": 1}, "mean_difference": 0.25, "mean_absolute_difference_as_percent_of_the_mean_size": 56.8, "mean_absolute_difference_in_changes_between_members_as_percent_of_their_mean_size": null}}}, {"quantity": "the largest rise on the whole way from the reactants to the products, any desorption included, in eV", "methods_and_checks": ["Plane-wave PAW DFT on slabs in VASP 6.6.1, with no zero-point terms. A learned potential proposed the structures, r²SCAN+rVV10 converged them, and any other method is a single point on those. This sort of step missed our check against measurements. Against 4 measured apparent activation energies, of silanes with silica's OH and of water with Al–CH₃, with zero-point terms added, r²SCAN+rVV10 was off by 0.27 eV on average (31% of their mean size), and too low in 2. On the same structures the error was 0.26 eV (30%) in HSE06-D3(BJ), 0.28 eV (33%) in rev-vdW-DF2, 0.48 eV (56%) in RPBE. Of 5 differences over 0.3 eV between those cases, r²SCAN+rVV10 had the right sign in 3, and was off by 0.45 eV (55%) on average. One reference was measured in supercritical CO₂, and one is our slope through two measured rates. No barrier of a metal precursor, or on a nitride, was checked. As a rough test of energies, one molecule's ligand exchanges in r²SCAN+rVV10 released this share of a whole cycle's measured heat, which includes the film's condensation: 72% for Al₂O₃. These checks, and any counts of repeated searches, are from calculations in our DFT code, another code. On our DFT code's structures for 81 cases, VASP's barriers and energies differed from that code's by a mean 0.016 eV in r²SCAN+rVV10 (1.4% of their mean size), by 0.009 eV or less in HSE06-D3(BJ) and RPBE (under 1%), and by 0.031 eV in rev-vdW-DF2 (3%). In the 38 quickest of 64 cases that were repeated whole, r²SCAN+rVV10's values differed by a median 0.013 eV (1%). But three of those searches ended with another path or site, and had values up to fourfold, or 1.5 eV, apart. RPBE has no dispersion term, so can put a state that dispersion binds, as it does a large adsorbed molecule, far too high. The methods' agreement is therefore also counted without it."], "members": [{"member": "hydroxylated α-Al₂O₃(0001), with 15.3 bridging OH per nm²", "r²SCAN+rVV10": 0.43, "HSE06-D3(BJ)": 0.56, "rev-vdW-DF2": 0.42, "RPBE": 0.66}, {"member": "α-cristobalite SiO₂(101) with 4.9 single silanols per nm²", "note": "Its own record lists a doubt.", "r²SCAN+rVV10": 0.45, "HSE06-D3(BJ)": 0.63, "rev-vdW-DF2": 0.53, "RPBE": 0.72}], "agreement": {"margin": 0.03, "all methods but RPBE": {"on_each_member's_sign": {"agree": 2, "disagree": 0}, "on_each_pair's_order": {"agree": 0, "disagree": 0, "too_close_to_tell": 1}}, "all methods": {"on_each_member's_sign": {"agree": 2, "disagree": 0}, "on_each_pair's_order": {"agree": 0, "disagree": 0, "too_close_to_tell": 1}}, "HSE06-D3(BJ) against r²SCAN+rVV10": {"on_each_member's_sign": {"agree": 2, "disagree": 0}, "on_each_pair's_order": {"agree": 0, "disagree": 0, "too_close_to_tell": 1}, "mean_difference": 0.155, "mean_absolute_difference_as_percent_of_the_mean_size": 35.2, "mean_absolute_difference_in_changes_between_members_as_percent_of_their_mean_size": null}, "rev-vdW-DF2 against r²SCAN+rVV10": {"on_each_member's_sign": {"agree": 2, "disagree": 0}, "on_each_pair's_order": {"agree": 0, "disagree": 0, "too_close_to_tell": 1}, "mean_difference": 0.035, "mean_absolute_difference_as_percent_of_the_mean_size": 10.2, "mean_absolute_difference_in_changes_between_members_as_percent_of_their_mean_size": null}, "RPBE against r²SCAN+rVV10": {"on_each_member's_sign": {"agree": 2, "disagree": 0}, "on_each_pair's_order": {"agree": 0, "disagree": 0, "too_close_to_tell": 1}, "mean_difference": 0.25, "mean_absolute_difference_as_percent_of_the_mean_size": 56.8, "mean_absolute_difference_in_changes_between_members_as_percent_of_their_mean_size": null}}}, {"quantity": "the saddle's energy from the gas, in eV", "methods_and_checks": ["Plane-wave PAW DFT on slabs in VASP 6.6.1, with no zero-point terms. A learned potential proposed the structures, r²SCAN+rVV10 converged them, and any other method is a single point on those. This sort of step missed our check against measurements. Against 4 measured apparent activation energies, of silanes with silica's OH and of water with Al–CH₃, with zero-point terms added, r²SCAN+rVV10 was off by 0.27 eV on average (31% of their mean size), and too low in 2. On the same structures the error was 0.26 eV (30%) in HSE06-D3(BJ), 0.28 eV (33%) in rev-vdW-DF2, 0.48 eV (56%) in RPBE. Of 5 differences over 0.3 eV between those cases, r²SCAN+rVV10 had the right sign in 3, and was off by 0.45 eV (55%) on average. One reference was measured in supercritical CO₂, and one is our slope through two measured rates. No barrier of a metal precursor, or on a nitride, was checked. As a rough test of energies, one molecule's ligand exchanges in r²SCAN+rVV10 released this share of a whole cycle's measured heat, which includes the film's condensation: 72% for Al₂O₃. These checks, and any counts of repeated searches, are from calculations in our DFT code, another code. On our DFT code's structures for 81 cases, VASP's barriers and energies differed from that code's by a mean 0.016 eV in r²SCAN+rVV10 (1.4% of their mean size), by 0.009 eV or less in HSE06-D3(BJ) and RPBE (under 1%), and by 0.031 eV in rev-vdW-DF2 (3%). In the 38 quickest of 64 cases that were repeated whole, r²SCAN+rVV10's values differed by a median 0.013 eV (1%). But three of those searches ended with another path or site, and had values up to fourfold, or 1.5 eV, apart. RPBE has no dispersion term, so can put a state that dispersion binds, as it does a large adsorbed molecule, far too high. The methods' agreement is therefore also counted without it."], "members": [{"member": "hydroxylated α-Al₂O₃(0001), with 15.3 bridging OH per nm²", "r²SCAN+rVV10": -0.28, "HSE06-D3(BJ)": -0.09, "rev-vdW-DF2": -0.23, "RPBE": 0.42}, {"member": "α-cristobalite SiO₂(101) with 4.9 single silanols per nm²", "note": "Its own record lists a doubt.", "r²SCAN+rVV10": -0.34, "HSE06-D3(BJ)": -0.13, "rev-vdW-DF2": -0.21, "RPBE": 0.32}], "agreement": {"margin": 0.03, "all methods but RPBE": {"on_each_member's_sign": {"agree": 2, "disagree": 0}, "on_each_pair's_order": {"agree": 0, "disagree": 0, "too_close_to_tell": 1}}, "all methods": {"on_each_member's_sign": {"agree": 0, "disagree": 2}, "on_each_pair's_order": {"agree": 0, "disagree": 0, "too_close_to_tell": 1}}, "HSE06-D3(BJ) against r²SCAN+rVV10": {"on_each_member's_sign": {"agree": 2, "disagree": 0}, "on_each_pair's_order": {"agree": 1, "disagree": 0}, "mean_difference": 0.2, "mean_absolute_difference_as_percent_of_the_mean_size": 64.5, "mean_absolute_difference_in_changes_between_members_as_percent_of_their_mean_size": 33.3}, "rev-vdW-DF2 against r²SCAN+rVV10": {"on_each_member's_sign": {"agree": 2, "disagree": 0}, "on_each_pair's_order": {"agree": 0, "disagree": 0, "too_close_to_tell": 1}, "mean_difference": 0.09, "mean_absolute_difference_as_percent_of_the_mean_size": 29.0, "mean_absolute_difference_in_changes_between_members_as_percent_of_their_mean_size": 133.3}, "RPBE against r²SCAN+rVV10": {"on_each_member's_sign": {"agree": 0, "disagree": 2}, "on_each_pair's_order": {"agree": 1, "disagree": 0}, "mean_difference": 0.68, "mean_absolute_difference_as_percent_of_the_mean_size": 219.4, "mean_absolute_difference_in_changes_between_members_as_percent_of_their_mean_size": 66.7}}}, {"quantity": "the adsorption energy, in eV", "methods_and_checks": ["Plane-wave PAW DFT on slabs in VASP 6.6.1, with no zero-point terms. A learned potential proposed the structures, r²SCAN+rVV10 converged them, and any other method is a single point on those. This sort of step missed our check against measurements. Against 4 measured apparent activation energies, of silanes with silica's OH and of water with Al–CH₃, with zero-point terms added, r²SCAN+rVV10 was off by 0.27 eV on average (31% of their mean size), and too low in 2. On the same structures the error was 0.26 eV (30%) in HSE06-D3(BJ), 0.28 eV (33%) in rev-vdW-DF2, 0.48 eV (56%) in RPBE. Of 5 differences over 0.3 eV between those cases, r²SCAN+rVV10 had the right sign in 3, and was off by 0.45 eV (55%) on average. One reference was measured in supercritical CO₂, and one is our slope through two measured rates. No barrier of a metal precursor, or on a nitride, was checked. As a rough test of energies, one molecule's ligand exchanges in r²SCAN+rVV10 released this share of a whole cycle's measured heat, which includes the film's condensation: 72% for Al₂O₃. These checks, and any counts of repeated searches, are from calculations in our DFT code, another code. On our DFT code's structures for 81 cases, VASP's barriers and energies differed from that code's by a mean 0.016 eV in r²SCAN+rVV10 (1.4% of their mean size), by 0.009 eV or less in HSE06-D3(BJ) and RPBE (under 1%), and by 0.031 eV in rev-vdW-DF2 (3%). In the 38 quickest of 64 cases that were repeated whole, r²SCAN+rVV10's values differed by a median 0.013 eV (1%). But three of those searches ended with another path or site, and had values up to fourfold, or 1.5 eV, apart. RPBE has no dispersion term, so can put a state that dispersion binds, as it does a large adsorbed molecule, far too high. The methods' agreement is therefore also counted without it."], "members": [{"member": "hydroxylated α-Al₂O₃(0001), with 15.3 bridging OH per nm²", "r²SCAN+rVV10": -0.71, "HSE06-D3(BJ)": -0.65, "rev-vdW-DF2": -0.64, "RPBE": -0.24}, {"member": "α-cristobalite SiO₂(101) with 4.9 single silanols per nm²", "note": "Its own record lists a doubt.", "r²SCAN+rVV10": -0.79, "HSE06-D3(BJ)": -0.76, "rev-vdW-DF2": -0.75, "RPBE": -0.4}], "agreement": {"margin": 0.03, "all methods but RPBE": {"on_each_member's_sign": {"agree": 2, "disagree": 0}, "on_each_pair's_order": {"agree": 1, "disagree": 0}}, "all methods": {"on_each_member's_sign": {"agree": 2, "disagree": 0}, "on_each_pair's_order": {"agree": 1, "disagree": 0}}, "HSE06-D3(BJ) against r²SCAN+rVV10": {"on_each_member's_sign": {"agree": 2, "disagree": 0}, "on_each_pair's_order": {"agree": 1, "disagree": 0}, "mean_difference": 0.045, "mean_absolute_difference_as_percent_of_the_mean_size": 6.0, "mean_absolute_difference_in_changes_between_members_as_percent_of_their_mean_size": 37.5}, "rev-vdW-DF2 against r²SCAN+rVV10": {"on_each_member's_sign": {"agree": 2, "disagree": 0}, "on_each_pair's_order": {"agree": 1, "disagree": 0}, "mean_difference": 0.055, "mean_absolute_difference_as_percent_of_the_mean_size": 7.3, "mean_absolute_difference_in_changes_between_members_as_percent_of_their_mean_size": 37.5}, "RPBE against r²SCAN+rVV10": {"on_each_member's_sign": {"agree": 2, "disagree": 0}, "on_each_pair's_order": {"agree": 1, "disagree": 0}, "mean_difference": 0.43, "mean_absolute_difference_as_percent_of_the_mean_size": 57.3, "mean_absolute_difference_in_changes_between_members_as_percent_of_their_mean_size": 100.0}}}, {"quantity": "the reaction energy, in eV", "methods_and_checks": ["Plane-wave PAW DFT on slabs in VASP 6.6.1, with no zero-point terms. A learned potential proposed the structures, r²SCAN+rVV10 converged them, and any other method is a single point on those. This sort of step missed our check against measurements. Against 4 measured apparent activation energies, of silanes with silica's OH and of water with Al–CH₃, with zero-point terms added, r²SCAN+rVV10 was off by 0.27 eV on average (31% of their mean size), and too low in 2. On the same structures the error was 0.26 eV (30%) in HSE06-D3(BJ), 0.28 eV (33%) in rev-vdW-DF2, 0.48 eV (56%) in RPBE. Of 5 differences over 0.3 eV between those cases, r²SCAN+rVV10 had the right sign in 3, and was off by 0.45 eV (55%) on average. One reference was measured in supercritical CO₂, and one is our slope through two measured rates. No barrier of a metal precursor, or on a nitride, was checked. As a rough test of energies, one molecule's ligand exchanges in r²SCAN+rVV10 released this share of a whole cycle's measured heat, which includes the film's condensation: 72% for Al₂O₃. These checks, and any counts of repeated searches, are from calculations in our DFT code, another code. On our DFT code's structures for 81 cases, VASP's barriers and energies differed from that code's by a mean 0.016 eV in r²SCAN+rVV10 (1.4% of their mean size), by 0.009 eV or less in HSE06-D3(BJ) and RPBE (under 1%), and by 0.031 eV in rev-vdW-DF2 (3%). In the 38 quickest of 64 cases that were repeated whole, r²SCAN+rVV10's values differed by a median 0.013 eV (1%). But three of those searches ended with another path or site, and had values up to fourfold, or 1.5 eV, apart. RPBE has no dispersion term, so can put a state that dispersion binds, as it does a large adsorbed molecule, far too high. The methods' agreement is therefore also counted without it."], "members": [{"member": "hydroxylated α-Al₂O₃(0001), with 15.3 bridging OH per nm²", "r²SCAN+rVV10": -1.4, "HSE06-D3(BJ)": -1.2, "rev-vdW-DF2": -1.31, "RPBE": -1.0}, {"member": "α-cristobalite SiO₂(101) with 4.9 single silanols per nm²", "note": "Its own record lists a doubt.", "r²SCAN+rVV10": -1.59, "HSE06-D3(BJ)": -1.38, "rev-vdW-DF2": -1.49, "RPBE": -1.2}], "agreement": {"margin": 0.03, "all methods but RPBE": {"on_each_member's_sign": {"agree": 2, "disagree": 0}, "on_each_pair's_order": {"agree": 1, "disagree": 0}}, "all methods": {"on_each_member's_sign": {"agree": 2, "disagree": 0}, "on_each_pair's_order": {"agree": 1, "disagree": 0}}, "HSE06-D3(BJ) against r²SCAN+rVV10": {"on_each_member's_sign": {"agree": 2, "disagree": 0}, "on_each_pair's_order": {"agree": 1, "disagree": 0}, "mean_difference": 0.205, "mean_absolute_difference_as_percent_of_the_mean_size": 13.7, "mean_absolute_difference_in_changes_between_members_as_percent_of_their_mean_size": 5.3}, "rev-vdW-DF2 against r²SCAN+rVV10": {"on_each_member's_sign": {"agree": 2, "disagree": 0}, "on_each_pair's_order": {"agree": 1, "disagree": 0}, "mean_difference": 0.095, "mean_absolute_difference_as_percent_of_the_mean_size": 6.4, "mean_absolute_difference_in_changes_between_members_as_percent_of_their_mean_size": 5.3}, "RPBE against r²SCAN+rVV10": {"on_each_member's_sign": {"agree": 2, "disagree": 0}, "on_each_pair's_order": {"agree": 1, "disagree": 0}, "mean_difference": 0.395, "mean_absolute_difference_as_percent_of_the_mean_size": 26.4, "mean_absolute_difference_in_changes_between_members_as_percent_of_their_mean_size": 5.3}}}]}